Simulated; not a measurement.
{"formula": "PbPaUS6", "space_group": "P-31c", "property": "magnetic ordering temperature, exchange couplings and magnons", "method": {"name": "r²SCAN+rVV10 fit to collinear orders' energies, with a classical Monte Carlo", "program": "The DFT code and UppASD 6.0.2", "known_error": "Our tests had too few crystals with such spins to give its error."}, "notes": ["These values belong to the calculated collinear order, which may well not be the real one, and another order would have others.", "The couplings are from the energies of collinear orders, with the relaxed crystal held. 9 runs were made, in cells of up to 36 atoms. The k-meshes have 24 to 48 points.", "The Curie–Weiss temperature is much rougher than an ordering temperature, and can have the wrong sign where couplings compete.", "With the same couplings, quantum spins S would have mean-field and Curie–Weiss temperatures (S + 1)/S times as large as these classical ones.", "The remaining notes are on the crystal's structure and ground state.", "Few compounds of Pa have been made, so a missing competing phase is likelier than usual.", "A partly filled 5f shell has several states in r²SCAN, and a calculation can end in one that is up to 0.1 eV per atom above the lowest, with another gap and another ranking of the magnetic orders.", "The ground state's moments on uranium are the spins alone, without the orbital moments that spin–orbit coupling brings. The real moments on uranium, and their order, may be quite different, or they may vanish.", "r²SCAN puts the filled 5f levels of uranium too high and the empty ones too low, so the real gap may be much wider than r²SCAN's.", "With spin–orbit coupling a gap in r²SCAN+rVV10 is usually too narrow, so it needn't be nearer the real one than the gap without.", "r²SCAN+rVV10 can choose the wrong magnetic order, or give one to a crystal that really has none."], "caution": "Some of these results are doubtful; see the notes after them.", "structure": {"cell": {"a": 6.911, "c": 11.924}, "sites": [["Pb", "2b", 0, 0, 0], ["Pa", "2c", "1/3", "2/3", 0.25], ["U", "2d", "2/3", "1/3", 0.25], ["S", "12i", 0.0028, 0.3648, 0.6306]], "relaxed_in": "r²SCAN+rVV10", "starting_structure": "a calculated one from the Alexandria database"}, "values": {"neel_temperature_K": null}, "ground_state": {"method": "r²SCAN+rVV10", "program": "dft", "energy_above_hull_meV_per_atom": 63, "magnetic_order": "antiferromagnetic", "kind_of_order_is_decided_in_this_method": false}, "notes_on_the_results": {"notes": ["The fit is too poor for any of the figures below to be given as a value. Such a misfit comes from couplings of more than two spins, from orbitals that are filled differently in different orders, or from longer couplings than could be fitted.", "They are fitted to E = −Σ J e·e over pairs of unit vectors, so a positive J favours parallel spins. There are 2 couplings, out to 7.2 Å, which take in those of longer bonds. Of the couplings, 1 is too small to tell from none, and taken as none. The fit misses the energies by 0.17 meV per spin, where those energies span 0.38 meV per spin. The spins are U 1.0 μB, by the orders' net moments. Spin–orbit coupling is left out, and the functional describes the f moments of U badly, so what follows may be far from the truth.", "The chief couplings in meV, each with the first atom's number of such neighbours and how their spins lie: U–U −0.04 (6 at 7.17 Å, opposed).", "All of one atom's couplings add up to: U +0.22 meV. In such a sum each counts as positive where it favours this order. In the model, parallel spins lie 0.23 meV per spin above this order, with the structure held.", "In the model this order is stable against every small turn, so no spiral, canting or other order lies lower.", "In a classical Monte Carlo (UppASD) it orders at 0.63 K, against 0.87 K in mean field. The Curie–Weiss temperature is −0.87 K for these classical spins.", "Magnons, by UppASD's linear spin-wave theory without anisotropy: their band is 0.45 meV wide, and long waves travel at 0.41 km/s in the fastest direction and 0.19 in the slowest.", "The remaining notes are on the crystal's structure and ground state.", "The magnetic order is undecided, since the lowest states are too close to rank with confidence.", "The gap depends on the order: in r²SCAN+rVV10 and on the same k-points, another state, with a net moment of 1.0 μB per formula unit, has a gap that is 0.05 eV narrower."]}, "run_times": {"this_property": ["r²SCAN+rVV10 single point, 9 runs (spin-polarised): from 13 s (18 atoms, 48 k-points) to 39 s (36 atoms, 24 k-points) on 16 vCPUs (Intel Xeon), summing to 4.1 min.", "UppASD, classical Heisenberg Monte Carlo temperature scan with the model's ground state and spin waves (2 spins and 6 couplings per cell, supercells of some thousands of spins): 16 s on 16 vCPUs (AMD EPYC).", "Together these used 70 vCPU-minutes."]}}